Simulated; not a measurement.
{"property": "capture of carriers at a defect's level", "host": "crystalline InGaZnO₄, with Ga and Zn ordered in rows", "formula": "InGaZnO4", "space_group": "P2/m", "defect": "Ir on a site of Ga", "symbol": "Ir_Ga", "level": "(+2/+1)", "series": ["Capture at the levels of Ir_Ga in crystalline InGaZnO₄, with Ga and Zn ordered in rows", "Capture at the (+2/+1) level of Ir_Ga in crystalline InGaZnO₄, with Ga and Zn ordered in rows, alone and with a neighbouring defect", "Capture at the (+2/+1) level of defects on a site of Ga in crystalline InGaZnO₄, with Ga and Zn ordered in rows", "Capture at the (+2/+1) level of Ir on a cation's site, in several hosts"], "method": "Every value is calculated by DFT, and not measured, in our plane-wave PAW DFT code. Each is under its method's name: the screened hybrid HSE06; DD-r²SCAN, which is r²SCAN with a share of 1/ε∞ = 0.247 of unscreened exact exchange; the middle-range hybrid HISS; or plain r²SCAN, whose gap is too narrow. The cell has 168 sites, on r²SCAN's lattice, with one mean-value k-point and smooth cutoffs centred on 510 eV (HSE06 and HISS) and 570 eV (DD-r²SCAN and r²SCAN). Each charge's start came from a search of many sites, shapes and spins in r²SCAN and HSE06. HSE06 relaxed those starts. To find two states that a downhill path joins, one charge's structure is then given the other charge and relaxed. Each method relaxed both states at those spins, and followed each along the line through the minima, with closed shells kept unpolarised. Lower electronic states were searched for at both minima's structures, and not at the other points. The points take a looser SCF tolerance than the default, which moved a test's energy by under 0.2 meV. Where the carrier leaves its orbital on the defect, the difference of the two curves is extended as a straight line. Levels have Kumagai and Oba's correction (Phys. Rev. B 89, 195205), and count from that method's own band edges. The ions beyond the cell are added, as a second vibration that a point charge displaces, to the relaxation energies, Huang–Rhys factors, light, barriers and cross-sections. Cross-sections follow Alkauskas, Yan and Van de Walle (Phys. Rev. B 90, 075202), on each method's anharmonic curves. All take HSE06's electron–phonon coupling with the bands within 26 meV of the edge, uncorrected for the cell's charge, and a point charge's Sommerfeld factor at HSE06's harmonic mean mass. That analysis is by our own code. There is no spin–orbit coupling, dispersion term, vibrational entropy or narrowing of the gap by vibrations.", "lab_check": {"result": "This kind missed most of the marks that were set before it was compared with measurements. Only its levels passed. The figures are HSE06's, mostly for Si, Ge and GaN, and no gate oxide or silicon nitride was checked.", "levels": "Passed in HSE06 and DD-r²SCAN, and missed in the other two. 55 of 57 were found, and missed by 0.13 eV on average (10% of the gap), and by up to 0.67. DD-r²SCAN's missed by 0.13, HISS's by 0.18 and r²SCAN's by 0.28. Differences within a host missed by 0.14 eV, which is 90% of their mean size, though those over 0.2 eV had the right sign in 93% of pairs. The only three in oxides (Ga₂O₃ and ZnO) were all about 0.4 eV too shallow (34 to 71% of their depth). HSE06's gaps of GaN and AlN are 8% too narrow, and the other hybrids' 5 to 16% too wide. Oxides' gaps may be further off.", "relaxation_energies": "Missed. 20 were too large by 0.17 eV on average (53% of the measured mean), as an offset and not a factor, and the other hybrids' were larger still. In GaN about 0.07 eV of that comes from how the measured ones are defined. Changes within a host were good to 28%, and those over 0.1 eV had the right sign in 96% of pairs. Ten phonon energies were 37% too low, largely as they leave out the ions beyond the cell.", "light": "Missed. All 16 energies were too low, by 0.45 eV on average (17%; DD-r²SCAN's missed by 12% and HISS's by 11%) and by up to 1.3 in ZnO, though changes over 0.2 eV within a host all had the right sign. Ten widths in GaN were within 11% on average, but their order was unreliable.", "cross_sections": "Missed badly. 30 of 44 got a value. The 16 that release under three times their relaxation energy were off by a median factor of 10, and by up to 10⁵. The other 14 were off by a median factor of about 6,000, and by up to 10¹⁰ or more, nearly all too low, as were all 7 at attractive centres.", "barriers": "Missed. The cross-sections' own had a value for only 11, which missed by 0.02 eV on average, or as much as their size. Of the 16 classical barriers on the curves, 8 were under 0.1 eV, and the rest were 0.12 to 2.3 eV. So a high barrier or a small cross-section here doesn't show that the real capture is slow."}, "known_error": "A random sample, of 69 levels of 25 defects, was repeated in HSE06 in a cell about twice as large, at one k-point. In gaps over 2 eV the levels moved by 0.3% of the gap on average, the relaxation energies by 1.5% of their mean and the barriers by 5% of theirs. In narrower gaps those were 1.3%, 7% and 27%, the last mostly in a few cases. Cross-sections typically moved under twofold, but at worst by over 10⁵ (in Ge). By the later, fuller set of those repeats, about one in nine distances between the minima, and one in seven Huang–Rhys factors, moved by 10% or more. Searching 26 crossings in all coordinates changed their barriers by about 20% of their mean, and lowered 5 by over 0.1 eV. In a small cell, VASP's HSE06 repeated 172 sums of the two relaxation energies to 0.3% of their mean in the wider gaps, and to 0.5% in the narrower. In one more it ended in another electronic state, and was 55% higher. A barrier that rests on an extended curve is rough. Searching 47 defects again, with three times the random moves, found a state that was over 0.1 eV lower at 5 of their 154 stable charges (3%), all in oxides.", "definitions": "Q is the mass-weighted distance along the straight line from the higher charge's minimum (x = 0) to the lower's (x = 1). A charge's relaxation energy is its energy at the other's structure above its own minimum. Its phonon energy is from the cell's curvature along Q about that minimum, and its Huang–Rhys factor counts the phonons in its relaxation. A barrier on the curves is the least classical energy at which the two states meet, with the carrier at its band's edge. Tunnelling or a crossing off the line can make a real activation energy far lower, and a repulsive centre's field adds to it. Marcus's is (released − λ)²/4λ, for the mean relaxation energy λ, where the two are within twofold. A capture is inverted if it releases more than the final charge's relaxation energy. Light's energies are vertical ones, between the level and that band's edge. They're given where they lie in the gap and both charges keep the carrier on the defect, and don't show that it glows. A width is at half height, for a Gaussian. It takes one vibration along the line for all those in the cell, and so is narrower than they would give wherever soft and stiff ones both take part. A cross-section is for direct capture by many phonons alone, into one final structure, and is the coefficient over √(3kT/m), with the density-of-states mass. It leaves out capture through excited or hydrogen-like states, other vibrations, Auger capture and light, so a real one can be far larger. The carrier is taken to be in its band, though many oxides trap holes by themselves. A host's atom between the sites, with an empty site beside it, has sometimes just swung aside by about 1 Å, with its bonds whole. A small v is a vacancy.", "notes_with_values_in_HSE06_unless_they_name_another_method": ["Some of these results are doubtful; see the notes after them."], "band_gap_eV": {"HSE06": 3.02, "DD-r²SCAN": 4.08, "HISS": 4.04, "r²SCAN": 1.79}, "level_above_valence_band_eV": {"HSE06": 1.34, "DD-r²SCAN": 1.76, "HISS": 1.69, "r²SCAN": 0.56}, "distance_between_the_minima_u½Å": {"HSE06": 2.9, "DD-r²SCAN": 2.92, "HISS": 2.93, "r²SCAN": 2.91}, "longest_move_of_an_atom_Å": {"HSE06": 0.18, "DD-r²SCAN": 0.18, "HISS": 0.18, "r²SCAN": 0.18}, "part_of_each_relaxation_energy_from_ions_beyond_the_cell_eV": 0.26, "states": [{"charge": 2, "net_spin_μB": 0, "structure_in_HSE06": "One Ir lies on a 5-fold site of Ga, with 5 O at 1.80 to 2.05 Å.", "relaxation_energy_eV": {"HSE06": 1.15, "DD-r²SCAN": 1.23, "HISS": 1.31, "r²SCAN": 0.92}, "phonon_energy_meV": {"HSE06": 30, "DD-r²SCAN": 31, "HISS": 33, "r²SCAN": 27}, "Huang_Rhys_factor": {"HSE06": 33.0, "DD-r²SCAN": 35.0, "HISS": 36.0, "r²SCAN": 28.0}}, {"charge": 1, "net_spin_μB": 1, "structure_in_HSE06": "One Ir lies on a 5-fold site of Ga, with 5 O at 1.88 to 2.06 Å.", "relaxation_energy_eV": {"HSE06": 1.27, "DD-r²SCAN": 1.36, "HISS": 1.43, "r²SCAN": 1.07}, "phonon_energy_meV": {"HSE06": 32, "DD-r²SCAN": 33, "HISS": 34, "r²SCAN": 29}, "Huang_Rhys_factor": {"HSE06": 35.0, "DD-r²SCAN": 37.0, "HISS": 38.0, "r²SCAN": 31.0}}], "electron_capture": {"reaction": "Ir_Ga(+2) + e⁻ → Ir_Ga(+1)", "centre": "attractive", "energy_released_eV": {"HSE06": 1.68, "DD-r²SCAN": 2.33, "HISS": 2.35, "r²SCAN": 1.23}, "barrier_rests_on_an_extended_curve_in": "HSE06 and r²SCAN", "barrier_on_the_curves_eV": {"HSE06": 0.03, "r²SCAN": 0.01}, "Marcus's_barrier_eV": {"HSE06": 0.04, "DD-r²SCAN": 0.21, "HISS": 0.17, "r²SCAN": 0.01}, "emitted_light_eV": {"HSE06": 0.41, "DD-r²SCAN": 0.97, "HISS": 0.92, "r²SCAN": 0.16}, "its_width_at_0_K_eV": {"DD-r²SCAN": 0.55, "HISS": 0.57}, "absorbed_light_that_frees_the_carrier_eV": {"HSE06": 2.83, "DD-r²SCAN": 3.56, "HISS": 3.66}, "doubts_on_the_cross_section": "The coupling along the line is very weak, as it is where symmetry forbids it, so other vibrations, or a band just past the edge, may carry the capture. With the coupling at Ir_Ga(+2) instead, HSE06 gives 3.1e-18 cm². An attractive centre often captures much faster through its hydrogen-like states.", "direct_multiphonon_cross_section_at_300_K_cm²": {"HSE06": 1.6e-16, "DD-r²SCAN": 3.5e-18, "HISS": 7.1e-18, "r²SCAN": 3.5e-16}, "its_range_among_the_hybrids_in_decades": 1.7, "in_HSE06": {"coupling_eV_per_u½Å": 0.0016, "coupling_taken_at": "Ir_Ga(+1)", "Sommerfeld_factor_at_300_K": 14.0, "coefficient_at_300_K_cm³_per_s": 3.7e-09, "cross_section_cm²": {"150 K": 2.4e-16, "450 K": 1.2e-16}, "its_activation_energy_near_300_K_eV": -0.02}}, "hole_capture": {"reaction": "Ir_Ga(+1) + h⁺ → Ir_Ga(+2)", "centre": "repulsive", "energy_released_eV": {"HSE06": 1.34, "DD-r²SCAN": 1.76, "HISS": 1.69, "r²SCAN": 0.56}, "barrier_on_the_curves_eV": {"HSE06": 0.01, "DD-r²SCAN": 0.07, "HISS": 0.03, "r²SCAN": 0.04}, "Marcus's_barrier_eV": {"HSE06": 0.0, "DD-r²SCAN": 0.04, "HISS": 0.02, "r²SCAN": 0.05}, "emitted_light_eV": {"HSE06": 0.19, "DD-r²SCAN": 0.52, "HISS": 0.38}, "absorbed_light_that_frees_the_carrier_eV": {"HSE06": 2.61, "DD-r²SCAN": 3.11, "HISS": 3.13, "r²SCAN": 1.63}, "direct_multiphonon_cross_section_at_300_K_cm²": {"HSE06": 1.1e-18, "DD-r²SCAN": 2.4e-19, "HISS": 5.6e-19, "r²SCAN": 2.6e-19}, "its_range_among_the_hybrids_in_decades": 0.7, "in_HSE06": {"coupling_eV_per_u½Å": 0.0088, "coupling_taken_at": "Ir_Ga(+2)", "Sommerfeld_factor_at_300_K": 0.00055, "coefficient_at_300_K_cm³_per_s": 9.2e-12, "cross_section_cm²": {"150 K": 1.2e-19, "450 K": 3e-18}, "its_activation_energy_near_300_K_eV": 0.07}}, "agreement_between_methods": {"the_level_lies": {"in the gap's lower half": "HSE06, DD-r²SCAN, HISS and r²SCAN"}, "the_lower_barrier_on_the_curves_is": {"neither, within 0.05 eV or both too high": "HSE06 and r²SCAN", "the hole's": "DD-r²SCAN and HISS"}, "the_electron's_capture_is": {"inverted": "HSE06, DD-r²SCAN, HISS and r²SCAN"}, "the_hole's_capture_is": {"inverted": "HSE06, DD-r²SCAN and HISS", "not inverted": "r²SCAN"}, "range_of_λ_among_the_hybrids_as_percent_of_its_mean": 12}, "atoms_in_HSE06": {"orbital_that_takes_the_carrier": "By Löwdin's projections at x = 0.5 and one k-point, which can make like atoms differ, it has 51% on Ir1 (mostly d), 12% on O3 (mostly p), 12% on O2 (mostly p) and 12% on O1 (mostly p), and 1% on the half of the atoms that is furthest from the defect.", "bonds_and_near_distances_that_change_most_Å_from_+2_to_+1": ["Ga1–O1 2.429 → 2.234", "Ga3–O2 2.034 → 1.888", "O3–Ga2 2.029 → 1.889", "O2–Ir1 1.844 → 1.948", "O3–Ir1 1.845 → 1.943", "Ga3–O6 2.106 → 2.202"], "columns": "atom | place at x = 0, in Å from the defect's middle | move to x = 1, in Å | moments at x = 0 and 1, in μB | Bader charges likewise", "nearest_atoms": ["Ir1 | 0.00 0.00 0.00 | -0.08 -0.06 -0.01 | 0.00 0.65 | 2.02 1.74", "O1 | 1.55 0.91 -0.13 | -0.03 0.00 -0.12 | 0.00 0.11 | -1.01 -1.08", "O2 | -1.57 0.95 -0.13 | -0.06 0.15 -0.03 | 0.00 0.08 | -1.08 -1.18", "O3 | 0.03 -1.84 -0.12 | 0.09 -0.14 -0.04 | 0.00 0.08 | -1.08 -1.19", "O4 | -0.02 -0.01 1.99 | -0.04 -0.03 0.01 | 0.00 0.01 | -1.19 -1.21", "O5 | 0.06 0.03 -2.05 | -0.06 -0.04 -0.02 | 0.00 0.00 | -1.21 -1.22", "Ga1 | 1.66 0.96 -2.56 | -0.04 -0.02 0.08 | 0.00 0.00 | 1.97 1.98", "Ga2 | 1.74 -2.92 0.06 | 0.00 -0.01 0.01 | 0.00 0.01 | 1.99 1.99", "Ga3 | -1.65 2.97 0.05 | 0.00 0.00 0.02 | 0.00 0.02 | 1.99 1.99", "O6 | -1.62 2.85 -2.05 | 0.00 0.06 -0.08 | 0.00 0.01 | -1.32 -1.33"]}, "curves_in_HSE06": {"columns": "x | Q in u½Å | the cell's energy in eV above its own minimum, of Ir_Ga(+2) | of Ir_Ga(+1). Brackets mark a point that the curve leaves out, as one charge's electrons are changing their state there or before it, and a dash one that wasn't obtained.", "points": ["-1.65 | -4.78 | 2.599 | –", "-1.21 | -3.52 | 1.401 | –", "-0.80 | -2.31 | 0.603 | (2.506)", "-0.39 | -1.13 | 0.143 | (1.849)", "0.00 | 0.00 | 0.000 | 1.012", "0.25 | 0.73 | 0.058 | 0.577", "0.50 | 1.45 | 0.228 | 0.259", "0.75 | 2.18 | 0.508 | 0.066", "1.00 | 2.90 | 0.892 | 0.000", "1.37 | 3.97 | 1.628 | 0.143", "1.75 | 5.08 | 2.556 | 0.603", "2.14 | 6.21 | (3.577) | 1.399", "2.55 | 7.40 | – | 2.593"]}, "host_crystal": {"primitive_cell_Å": ["6.6346 0.0248 0.0275", "-1.6479 2.8543 0.0000", "1.6985 0.9806 8.6074"], "supercell_matrix": [[-2, -3, 1], [0, 3, -1], [-1, -3, -1]], "nearest_image_Å": 13.2, "means_over_directions_in_r²SCAN": {"optical_permittivity": 4.05, "static_permittivity": 11.9, "mean_longitudinal_optical_phonon_meV": 70}, "masses_of_one_band_and_valley_in_HSE06": {"electron": {"density_of_states": 0.25, "harmonic_mean": 0.25}, "hole": {"density_of_states": 2.1, "harmonic_mean": 1.7}}}, "notes_on_the_results": {"notes_with_values_in_HSE06_unless_they_name_another_method": ["At the other charge's structure Ir_Ga(+2) has a lower electronic state than the one whose values are given: by 0.09 eV in DD-r²SCAN (net spin 0 μB) and 0.06 eV in r²SCAN (net spin 0 μB)."]}, "run_times": ["HSE06 relaxation and search for lower electronic states in our DFT code, 3 runs (168 atoms): 28 to 46 s each on one H200.", "HSE06 in our DFT code: both charges' relaxations, the points of both curves, and the searches for lower electronic states (168 atoms): 306 s on one H200.", "HSE06 relaxation of the perfect supercell, and band edges in the primitive cell, in our DFT code (168 atoms): 20 s on one H200.", "HSE06 electron–phonon couplings with the band edges in our DFT code (168 atoms): 156 s on one H200.", "DD-r²SCAN in our DFT code: both charges' relaxations, the points of both curves, and the searches for lower electronic states (168 atoms): 511 s on one H200.", "DD-r²SCAN relaxation of the perfect supercell, and band edges in the primitive cell, in our DFT code (168 atoms): 20 s on one H200.", "HISS in our DFT code: both charges' relaxations, the points of both curves, and the searches for lower electronic states (168 atoms): 600 s on one H200.", "HISS relaxation of the perfect supercell, and band edges in the primitive cell, in our DFT code (168 atoms): 41 s on one H200.", "r²SCAN in our DFT code: both charges' relaxations, the points of both curves, and the searches for lower electronic states (168 atoms): 1,358 s on 32 vCPUs (AMD EPYC).", "r²SCAN relaxation of the perfect supercell, and band edges in the primitive cell, in our DFT code (168 atoms): 36 s on 32 vCPUs (AMD EPYC)."]}